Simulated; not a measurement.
{"formula": "BaCa2MgSi2O8", "space_group": "P-3", "property": "point defect", "of": {"defect": "Al on Mg's site"}, "method": {"name": "HSE06 supercell at one k-point, with the atoms held where r²SCAN left them after a search in PBEsol, and corrected for its size", "program": "VASP 6.6.1, with our DFT code for the band gap and the permittivities, and pydefect 0.10.1 for the correction", "known_error": "Twenty donors' levels were 0.13 eV from measured ones on average, but the eight deeper than 0.1 eV were 0.3 off and the worst 1.2."}, "notes": ["Charges from +1 to −1 were calculated, in a supercell of 112 atoms whose images lie 10.9 Å apart. There, at one mean-value k-point, away from Γ, VASP relaxed nine defect structures with PBEsol, and then, with r²SCAN, the best at each charge that the defect held. A relaxation stops, often at its first step in the second functional, once it is predicted to gain under 4 meV more in the first or 8 meV in the second, and that gain is counted. One that runs out of steps may have up to 50 meV left. The size correction (after Kumagai and Oba) uses a static permittivity of 10.2 to 13.8 by axis.", "Only the nearest neighbours are listed, so longer bonds may be left out.", "The remaining notes are on the crystal's structure and ground state.", "The gap in r²SCAN is typically 20 to 30% too narrow, by our tests."], "caution": "Some of these results are doubtful; see the notes after them.", "structure": {"cell": {"a": 5.425, "c": 6.8}, "sites": [["Ba", "1a", 0, 0, 0], ["Ca", "2d", "1/3", "2/3", 0.3407], ["Mg", "1b", 0, 0, 0.5], ["Si", "2d", "1/3", "2/3", 0.7727], ["O", "2d", "1/3", "2/3", 0.0085], ["O", "6g", 0.1163, 0.3544, 0.6752]], "relaxed_in": "r²SCAN", "starting_structure": "a measured one from the Crystallography Open Database"}, "values": {"host_band_gap_eV": 6.93, "stable_charges": null, "transition_levels": [{"charges": "+1/-1", "above_valence_band_eV": null, "below_conduction_band_eV": null}]}, "ground_state": {"method": "r²SCAN", "program": "our DFT code", "energy_above_hull_meV_per_atom": 0, "magnetic_order": "none"}, "notes_on_the_results": {"notes": ["VASP then ran HSE06 on two of the defect's structures and on the perfect cell, with the atoms held. Those are the states that were stable in r²SCAN or might become so, and the hybrid hasn't tested any other charge. The valence-band top is the perfect cell's highest level, moved by r²SCAN's step from its k-point to the true top, and the gap of 6.9 eV is HSE06's by our DFT code.", "As the Fermi level rises through the gap, the defect's charge seems to go from +1 to −1. (+1/−1) isn't settled: at a charge of 0, the search for a trapped electron found only one that has at most a quarter of its orbital on any one atom, and whose depth this method can't give. Such a carrier can still be a small polaron that one atom shares with its neighbours. By r²SCAN or r²SCAN+rVV10, with the self-interaction taken out, most that we examined had over two thirds of their orbital on seven atoms. Whatever that state's energy, the charges +1 and −1 cross 6.68 eV above the valence-band top and 0.26 eV below the conduction-band bottom, so the donor level is at least that deep. The charge of −1 may not be stable at all, since the state at a charge of 0 may lie lower.", "Counting from the valence-band top, the study from r²SCAN's energies, in the same gap, has (+1/−1) unsettled at 6.80 eV. Not all of that study's levels are settled.", "At a charge of +1, it has 6 O at 1.95 Å, where Mg had 6 O at 2.07 Å. At a charge of −1, it has 5 O at 2.01 to 2.18 Å, where Mg had 6 O at 2.07 Å (of which 1 O is now 3.43 Å away), and one O atom has moved 1.6 Å away from the defect's site.", "HSE06 often makes so wide a gap too narrow, by a few tenths of an eV or, in the widest, by over 2 eV, so levels may lie further from one edge or both than is given, and one just inside the true gap may be missed.", "The remaining notes are on the crystal's structure and ground state.", "Learned potentials relaxed some other structures of this formula and put them higher, and DFT didn't calculate them, so one may still be lower."]}, "run_times": {"this_property": ["Our DFT code, r²SCAN single point (14 atoms, 72 k-points): 8 s on 4 vCPUs (AMD EPYC).", "Our DFT code, HSE06 single point with band energies (14 atoms, 36 k-points, bands at 1 k-point): 34 s on 16 vCPUs (AMD EPYC).", "Our DFT code, r²SCAN single point with band energies (14 atoms, 135 k-points, bands at 4 k-points): 8 s on 4 vCPUs (AMD EPYC).", "Our DFT code, r²SCAN DFPT Γ-point phonons, permittivity and Born charges with their ground state (14 atoms, 72 k-points, further k-points of its own for the field's response): 18 s on 16 vCPUs (AMD EPYC).", "pydefect, finite-size charge corrections, 17 runs: 2 to 4 s each on 4 vCPUs, summing to 45 s.", "Its runs, timed or not, include those on the perfect crystal, and the semilocal search for the defect's structures."]}}